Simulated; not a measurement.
{"material": "P4₂/nmc ZrO₂(100), distorted by relaxation, on P4₂/mnm RuO₂(100)", "what": "A dielectric film's permittivity, and the inverse capacitance of its ideal interface, calculated in r²SCAN+rVV10", "check_against_measurements": "The interface capacitance from this method failed its check against measurements, so it is only an ideal, abrupt interface's and shouldn't be taken for a real device's. On six measured capacitors it did worse than guessing, being about 60 m²/F too low for two of amorphous Al₂O₃, for which sapphire stood in, and from 7 too low to 9 too high for the others. The permittivities were far better than guessing, but also missed the bars that were set beforehand: the static one through a few crystals with soft modes, and the electronic one narrowly.", "cell": {"method": "Both lattices are from r²SCAN+rVV10 in VASP, and the electrode is strained to fit the film. This is the pair's smallest fit, whose faces needn't be those that would grow. The learned potential PET-MAD, with D3's dispersion, relaxed 32 placings and chose the endings and how the two lie. r²SCAN+rVV10 in our DFT code then relaxed the stack to 0.01 eV/Å, within any symmetry that it nearly had, and with the electrode's last 3 Å held where that potential left it. The DFT runs have no spin. It wasn't searched for unstable modes, and nothing tests whether the two would react.", "film": {"bulk_lattice_lengths_A": [3.596, 3.596, 5.201], "atoms": 117, "thickness_between_outer_atoms_A": 22.9, "plane_at_the_interface_before_relaxing": "3 Zr and 6 O"}, "electrode": {"bulk_lattice_lengths_A": [4.469, 4.469, 3.11], "atoms": 72, "thickness_between_outer_atoms_A": 13.0, "plane_at_the_interface_before_relaxing": "4 O", "strain_in_the_plane": "+2.1% and −1.1%"}, "shortest_distance_across": "1.85 Å, from the electrode's Ru to the film's O"}, "warnings": ["Some of these results are doubtful; see the notes after them."], "definitions": "The permittivity is along the film's normal. For a film of thickness t, 1/C per area is t/(ε ε₀) plus this one interface's inverse capacitance, and a capacitor's other interface adds its own. t counts from where the film would begin if all its atoms had the density of its middle, and each Å by which that plane is moved into the film adds 11.29/ε m²/F. A negative value only means that the film acts thinner than t. The added oxide thickness is the same quantity in Å of SiO₂. The electrode's imperfect screening is included. A small part of that, the Fermi level's rise within its bands, was worked out from its levels outside the program. Here t counts from 0.74 Å above the electrode's highest atom. Our DFT code's own output counts t from the input's dielectric_boundary, midway between the two sides, and lacks that small part, so it prints another value.", "with_relaxed_ions": {"method": "r²SCAN+rVV10, on 4×3 k-points with 0.15 eV of Gaussian smearing. A charged sheet over the film draws in 3×10¹² electrons per cm², and the values come from a straight line through the potential's change in the film. The ions relax in its field, at 0 K, with the film free along its normal and in shear but clamped in its plane. Constant forces cancel those that the first relaxation left.", "program": "Our DFT code (PAW, 500 eV)", "known_error": "The permittivity was a median of 4% from measurements at room temperature, on 39 crystals, but four of the five measured above 30 came out 18 to 110% too high. The inverse capacitance failed its check, and in trials on about 40 stacks a thicker film, a tighter relaxation or an electrode's finer k-mesh moved it by up to 0.8 m²/F, but for one that then fell into another structure.", "warnings": ["Some of these results are doubtful; see the notes after them."], "why_null": "The film is too thin or uneven for one permittivity, which varies by 25% in its middle.", "errors_from_the_lines_bend_and_any_leak_alone": {"permittivity": 10.0, "inverse_capacitance_m2_per_F": 0.6}, "static_permittivity": null, "inverse_interface_capacitance_m2_per_F": 1.4, "added_oxide_thickness_A": 0.5, "notes_on_the_results": {"warnings": ["The gate stack's results may be inaccurate because the permittivity varies by 24.6% near the middle of the film. Use a thicker film of one material.", "So high a permittivity rests on a soft mode, and is very sensitive to the lattice and the temperature."]}}, "with_frozen_ions": {"method": "r²SCAN+rVV10, on 4×3 k-points with 0.15 eV of Gaussian smearing. A charged sheet over the film draws in 3×10¹² electrons per cm², and the values come from a straight line through the potential's change in the film. The ions are frozen.", "program": "Our DFT code (PAW, 500 eV)", "known_error": "The permittivity was 5% too high on average, against 36 measured crystals. This inverse capacitance wasn't compared with measurements. A k-mesh twice as fine moved it by up to 0.3 m²/F on ten electrodes. VASP repeated it within 0.5 on five of the six stacks that had a value in both codes.", "errors_from_the_lines_bend_and_any_leak_alone": {"permittivity": 0.04, "inverse_capacitance_m2_per_F": 0.2}, "electronic_permittivity": 5.26, "inverse_interface_capacitance_m2_per_F": 3.1, "added_oxide_thickness_A": 1.1}, "bulk_crystal": {"method": "The dielectric response of the film's bulk crystal in r²SCAN+rVV10, along the film's normal, at 0 K and in a fixed cell", "program": "our DFT code", "known_error": "Against measurements, the electronic value was 5% too high on average (41 crystals). The static one was a median of 5% off (43), but up to 60% too high where a mode is soft, and over three times too high in rutile.", "warnings": ["Some of these results are doubtful; see the notes after them."], "pressure_at_this_lattice_GPa": -0.3, "static_permittivity": 65.0, "electronic_permittivity": 5.29, "notes_on_the_results": {"warnings": ["The static dielectric tensor may be off by 0.1% because a polar mode is soft. Rerun with .accuracy('high') and without any SCF tolerance, then compare the two tensors."]}}, "structure": {"about": "As relaxed above. The first 117 atoms are the film's.", "cell_in_the_plane_A": [[3.596, 5.201], [-7.192, 5.201]], "symbols": "Zr O O Zr O O Zr O O Zr O O Zr O O Zr O O Zr O O Zr O O Zr O O Zr O O Zr O O Zr O O Zr O O Zr O O Zr O O Zr O O Zr O O Zr O O Zr O O Zr O O Zr O O Zr O O Zr O O Zr O O Zr O O Zr O O Zr O O Zr O O Zr O O Zr O O Zr O O Zr O O Zr O O Zr O O Zr O O Zr O O Zr O O Zr O O Zr O O O Ru O O Ru O O Ru O O Ru O O Ru O O Ru O O Ru O O Ru O O Ru O O Ru O O Ru O O Ru O O Ru O O Ru O O Ru O O Ru O O Ru O O Ru O O Ru O O Ru O O Ru O O Ru O O Ru O O Ru O", "positions_A": "-3.65 6.79 42.03; -1.85 5.65 42.39; -1.85 8.10 42.33; -1.85 4.25 40.82; -3.65 5.41 40.55; -3.65 8.08 40.48; -3.65 7.42 38.46; -1.85 6.43 38.55; -5.45 3.78 38.71; -1.85 4.91 36.96; -3.65 5.97 36.81; -3.65 8.60 36.83; -3.65 7.65 34.94; -1.85 6.63 35.00; -5.45 4.02 35.05; -1.85 5.08 33.28; -3.64 6.14 33.22; -3.64 8.75 33.22; -3.64 7.73 31.39; -1.85 6.70 31.40; -5.42 4.11 31.44; -1.85 5.17 29.65; -3.66 6.18 29.60; -3.58 8.78 29.63; -3.66 7.72 27.79; -1.80 6.74 27.85; -5.43 4.11 27.77; -1.87 5.19 26.05; -3.69 6.11 26.32; -3.67 8.79 26.00; -3.71 8.02 24.03; -2.08 6.73 24.39; -5.58 4.15 24.09; -1.76 5.04 22.41; -3.44 6.35 22.13; -4.26 8.93 22.25; -3.62 7.82 20.51; -0.31 6.54 19.47; -1.87 8.72 21.30; -0.05 1.59 42.03; -5.44 5.65 42.39; 1.75 2.90 42.33; -5.44 4.25 40.82; -0.05 0.21 40.56; -0.05 2.87 40.48; -0.05 2.22 38.46; -5.45 6.42 38.55; 1.75 3.78 38.72; -5.45 4.91 36.97; -0.05 0.77 36.80; -0.05 3.40 36.83; -0.05 2.44 34.95; -5.44 6.64 34.99; 1.75 4.03 35.05; -5.44 5.09 33.27; -0.04 0.94 33.21; -0.05 3.54 33.22; -0.05 2.51 31.42; -5.44 6.70 31.41; 1.76 4.09 31.44; -5.46 5.13 29.61; -0.08 0.99 29.67; -0.06 3.61 29.65; -0.07 2.57 27.89; -5.53 6.71 27.86; 1.82 4.12 27.90; -5.46 5.18 25.98; -0.06 1.02 25.85; 0.03 3.59 26.15; 0.00 2.60 24.26; -5.25 6.71 24.21; 1.65 4.17 24.33; -5.29 5.33 22.31; 0.08 1.10 22.56; 0.12 3.83 22.22; -0.16 2.53 20.63; -5.50 6.81 20.56; -3.77 9.47 19.48; -0.05 6.79 42.03; 1.75 5.65 42.40; -1.85 2.90 42.33; 1.75 4.25 40.83; -0.05 5.41 40.56; -3.65 2.87 40.48; -0.05 7.42 38.46; -1.85 1.22 38.56; -1.85 3.78 38.71; 1.75 4.90 36.97; -0.05 5.97 36.80; -3.65 3.40 36.83; -3.65 2.44 34.95; -1.85 1.44 34.97; -1.85 4.02 35.05; 1.74 5.10 33.29; -0.06 6.13 33.23; -3.65 3.54 33.23; -3.66 2.54 31.38; -1.86 1.50 31.45; -1.88 4.10 31.43; 1.74 5.15 29.70; -0.03 6.20 29.63; -3.68 3.59 29.61; -3.64 2.60 27.78; -1.84 1.51 27.78; -1.89 4.12 27.84; 1.73 5.15 26.14; -0.06 6.24 26.00; -3.61 3.64 25.91; -0.28 7.70 24.23; -1.93 1.64 24.12; -1.38 4.24 24.24; 1.69 5.38 22.57; -0.32 6.48 22.42; -3.44 3.85 22.71; -3.53 2.81 20.78; -1.86 1.58 21.12; -1.91 4.10 20.51; -3.49 9.12 6.00; -5.72 4.90 6.91; -2.25 8.24 7.76; -6.77 5.66 8.27; 2.43 4.85 9.13; -4.57 4.05 9.99; -3.68 9.26 10.51; -5.68 4.86 11.36; -2.28 8.27 12.20; -6.75 5.66 12.74; 2.43 4.85 13.59; -4.57 4.05 14.43; -3.64 9.23 14.95; -5.64 4.82 15.83; -2.23 8.25 16.70; -6.78 5.66 17.15; 2.41 4.90 18.06; -4.30 3.93 19.05; 0.11 6.52 6.00; -2.13 2.30 6.91; 1.35 5.64 7.76; -3.17 3.06 8.27; -1.16 7.45 9.14; -0.97 1.45 9.99; -0.07 6.65 10.51; -2.07 2.25 11.37; 1.34 5.66 12.23; -3.17 3.07 12.72; -1.19 7.47 13.56; -0.97 1.44 14.45; -0.09 6.66 14.93; -2.11 2.25 15.79; 1.31 5.66 16.68; -3.15 3.04 17.22; -1.13 7.42 18.06; -0.89 1.54 18.83; -5.28 6.52 6.00; -3.93 7.50 6.91; -4.04 5.64 7.76; -4.97 8.26 8.27; 0.63 2.25 9.13; -2.77 6.65 9.99; -5.47 6.65 10.51; -3.88 7.46 11.36; -4.07 5.67 12.21; -4.96 8.26 12.74; 0.64 2.25 13.61; -2.77 6.65 14.44; -5.45 6.65 14.98; -3.84 7.46 15.84; -4.06 5.64 16.70; -4.92 8.32 17.18; 0.59 2.32 17.86; -2.88 6.70 18.95; -1.69 3.92 6.00; -0.33 4.90 6.91; -0.45 3.04 7.76; -1.37 5.66 8.27; -2.96 4.85 9.14; 0.83 4.05 9.99; -1.87 4.05 10.51; -0.27 4.85 11.37; -0.46 3.05 12.23; -1.38 5.66 12.72; -2.98 4.86 13.58; 0.83 4.05 14.45; -1.89 4.05 14.93; -0.28 4.88 15.78; -0.50 3.09 16.60; -1.38 5.65 17.17; -2.97 4.90 18.04; 0.83 3.84 19.04"}, "notes_on_the_results": {"warnings": ["In the film's middle, bonds have changed by 0.05 Å rms and the spacing by +0.2%. So it is no longer quite the named crystal.", "At the interface, 2 O of the film's atoms lost at least half of their bonds within it."]}, "run_times": ["structure search with the learned potential PET-MAD and D3 (189 atoms): 480 s on 16 vCPUs (Intel Xeon).", "r²SCAN+rVV10 relaxation of the stack in our DFT code (189 atoms): 804 s on 32 vCPUs (AMD EPYC).", "r²SCAN+rVV10 gating of the stack with frozen ions in our DFT code (189 atoms): 562 s on 32 vCPUs (AMD EPYC).", "r²SCAN+rVV10 gating of the stack with relaxed ions in our DFT code (189 atoms): 2,423 s on 60 vCPUs (AMD EPYC).", "r²SCAN+rVV10 dielectric response of the bulk crystal in our DFT code (6 atoms): 16 s on 16 vCPUs (AMD EPYC)."]}